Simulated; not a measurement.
{"formula": "Cu12Sb4S13", "space_group": "I-43m", "property": "the elastic constants, and the bulk, shear and Young's moduli", "method": {"name": "small strains, starting from the crystal as relaxed in PBE+D3", "program": "our DFT code", "run_in": "PBE+D3", "as_run": ["Our DFT code strained the relaxed crystal, in PBE+D3."], "in_general": "The cell is strained slightly along each independent direction, its atoms are relaxed, and the elastic constants are read from the stresses, in the ground state's own method and magnetic order. The moduli are Hill's means for a dense polycrystal at 0 K. They say how a perfect crystal gives at first, and nothing of when it yields or breaks. Our DFT code, VASP or ABINIT gives the forces and stresses, and our own scripts fit the constants to them. Outside our DFT code they also relax the atoms, and they correct VASP's stress for its cutoff."}, "notes": ["Our DFT code strained the relaxed crystal, in PBE+D3."], "caution": "Some of these results are doubtful; see the notes after them.", "values": {"bulk_modulus_in_GPa": null, "shear_modulus_in_GPa": null, "Young's_modulus_in_GPa": null}, "structure": {"cell": {"a": 10.205}, "sites": [["Cu", "12d", 0.25, 0.5, 0], ["Cu", "12e", 0.2226, 0, 0], ["Sb", "8c", 0.2239, 0.2239, 0.2239], ["S", "2a", 0, 0, 0], ["S", "24g", 0.117, 0.117, 0.6348]], "relaxed_in": "PBE+D3", "starting_structure": "a measured one from the Crystallography Open Database"}, "notes_on_the_results": {"notes": ["Stiffness: a strain of about 2% moves atoms by up to 0.46 Å, too far for the stresses to be taken as linear in it, so there are no reliable elastic constants. The crystal is very soft along that motion, or unstable. Atoms of the site Cu2 move furthest, one of them roughly along [10−1], under the strain ε₃ = −2%, ε₆ = +3%.", "A linear fit to the stresses all the same gives, in GPa, C₁₁ = 83.4, C₁₂ = 58.3, C₄₄ = 13.8 (atoms relaxed under strains of about 2%). Hill's mean of those gives a bulk modulus of 66.7 GPa and a shear modulus of 13.3 GPa. These numbers may be far off, and don't count as results."]}, "run_times": {"this_calculation": ["Our DFT code, PBE+D3 relaxation in a fixed cell for the elastic constants, 2 runs (29 atoms, 8×8×8 k-mesh, 10 steps): 15 min each on 16 vCPUs (AMD EPYC)."]}}